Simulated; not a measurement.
{"step": "ScCp3* → ScCp2* + (Cp)*", "covered_by": "Al*, 31 in the cell, or 15.3 a nm²", "abbreviations": {"Cp": "cyclopentadienyl, C5H5"}, "face": "Al₃Sc(111)", "about": "Part of a network of reactions for the thermal atomic layer deposition of Al3Sc on itself. The slab was cut from the crystal at rev-vdW-DF2's lattice (a = 4.094 Å), and is 7.3 Å thick, with its lowest 50% of atoms held and Al and Sc outermost. In rev-vdW-DF2 it had the lowest surface energy of 9 endings of 5 low-index faces that aren't polar, each in its smallest cell, at chemical potentials midway between those of the film's equilibria with its two neighbouring solids. In rev-vdW-DF2's tests of this slab with Cl, CO and an adatom, a finer k-mesh than the energies' moved an energy of adsorption by up to 0.03 eV (2.3%), a wider cell (where the site was the same) by 0.04 eV (2.8%), and more held layers by 0.11 eV (7.6%), where the percentages are of those energies' mean size.", "method": "Plane-wave PAW DFT in our DFT code. rev-vdW-DF2 made the structures and vibrations, from starts that learned potentials proposed, and r²SCAN+rVV10, optB88-vdW and RPBE are single points on those structures. optB88-vdW is close kin to rev-vdW-DF2, so their agreement shows little. RPBE has no dispersion, so it binds large fragments too weakly, to the slab and to each other. A star marks what is adsorbed. Energies are electronic, with no zero-point energy unless they say so. PET-MAD ran with D3 dispersion. The slab is Al84Sc28, with its lowest 56 atoms held, in a cell of 2.03 nm² by 32.5 Å, with a dipole correction. Its k-mesh is 2×2 shifted for structures and 2×2 shifted for energies, which are extrapolated from a Gaussian smearing of 0.2 eV. Each energy had a search for lower electronic states. rev-vdW-DF2's also tested for a magnet, and the other methods have spin only where it found one. In a bond or a structure the slab's atoms are marked (s) and the layer's (l), and z is from the slab's highest atom under the layer alone. Atoms count as bonded within 1.22 times the sum of their covalent radii plus 0.1 Å, and hollows of different stacking aren't told apart. Wavenumbers are with the slab held still, so by the reduced mass the stretch of a bond to one of its atoms is too low, by up to about half where that atom is much the lighter. The layer is held still too, so the stretch of a heavy atom's bond to one of its light atoms can be several times too low. The layer serves as the surface. Its atoms stay near their places in the lowest arrangement found in which all touch the slab, and none of the slab's moves by over about 1.8 Å. Each energy is taken against that layer alone. Whatever the equation names is added to the whole layer. Whether such a layer would form, or last at a process's temperature, isn't tested here. Each reactant and product is at its lowest found, in a cell of its own with the whole layer. But ScCp3* was sought by landing the free molecule, so a lower form may lie behind a barrier. A path may pass through such a form, and the values still count from the given one.", "the_layer_alone_in_rev-vdW-DF2": {"copies_by_their_bonds": {"Al to 2 Al and 1 Sc": 12, "Al to 2 Al": 6, "Al to 1 Al": 6, "Al to 1 Al and 1 Sc": 6, "Al to 1 Sc": 1}, "contacts_of_bonding_length_between_copies": {"Al–Al": 93}}, "search": "The learned potential PET-MAD began 32 scans, and refined the lowest. DFT tried 4 of its lowest paths, and a lower one may exist. Moves between sites are taken to be faster than the step.", "known_errors": ["Against 15 barriers of small molecules on Ru, Rh, Ir and NiAl, derived from measurements (three are those of functionals that match molecular beams, one of them RPBE), the mean absolute error was 0.41 eV (46% of the mean size) in rev-vdW-DF2, 0.50 (55%) in r²SCAN+rVV10, 0.35 (39%) in optB88-vdW and 0.16 (18%) in RPBE. On average rev-vdW-DF2 put the 7 from the gas 0.56 eV (77%) too low, the 5 splittings on the surface 0.29 eV (31%) too low and the 3 recombinations 0.28 eV (22%) too high. In rev-vdW-DF2, 29 differences between them of over 0.2 eV (0.87 on average) were 58% off, and 86% had the right sign. So rev-vdW-DF2 missed our pass mark (0.2 eV and 25%, with differences under 50% off and 85% right in sign). RPBE met it. Trends between faces are barely tested. No measured case had a halogen, a precursor or a large ligand, or was on Mo or a silicide.", "In all 26 whole reactions that were checked against tabulated enthalpies (of metal halides, carbonyls and RuO₄), all four methods put the way from the gaseous precursor to the film too far uphill, by a mean 1.6 to 1.9 eV a molecule (47% to 57% of the mean size). Their spread doesn't show this error, and how it's shared among the steps is unknown.", "That check is of clean faces. Among spectators only two values were checked, water's binding among O on Ru and CO's barrier to burning among O on Rh (with 0.44 of a layer, against the measured 0.5), and the mean absolute error was 0.18 eV (20% of the mean size) in rev-vdW-DF2, 0.33 (37%) in r²SCAN+rVV10, 0.18 (21%) in optB88-vdW and 0.27 (30%) in RPBE. These are too few for a pass.", "A lower arrangement may exist. A fragment that is no step's reactant has seldom had such a start.", "Of 161 random states and tops on covered faces, a search twice as long from another seed found one lower by over 0.1 eV for 29 (18%), by 1.12 eV at most, and only a higher one for 25. It found one for 1 of the 2 that had none.", "In 14 random cases with no spin in the narrower cells, VASP's r²SCAN+rVV10 gave the saddles' heights over their two ends within 0.008 eV of this program's on average (1.0% of their mean size), and 0.04 eV at worst."], "outcome": "On the lowest proposed path DFT couldn't converge this step's saddle, so the barrier is only an estimate, which may be too high or too low. The top is no stationary point: DFT relaxed it with its reacting coordinates held where PET-MAD's path was highest, and with springs on any other bond within the adsorbate that was about to part. Its distances from the slab were held too, as a first relaxation slid away from that point or was otherwise unsound. ", "in_rev-vdW-DF2": {"apart": {"ScCp3*": "C to 1 Al"}, "at_the_top": {"bonds_to_the_slab_Å": {"C12–Al(l)": [2.29], "C18–Al(l)": [2.13]}, "own_bonds_Å": {"Sc1–C2": 2.45, "Sc1–C4": 2.46, "C2–C4": 1.42, "Sc1–C6": 2.46, "C4–C6": 1.42, "Sc1–C8": 2.47, "C6–C8": 1.42, "Sc1–C10": 2.45, "C2–C10": 1.42, "C8–C10": 1.42, "C12–C14": 1.44, "Sc1–C16": 2.67, "C14–C16": 1.39, "Sc1–H17": 2.18, "C16–C18": 1.47, "C12–C20": 1.42, "C18–C20": 1.42, "Sc1–C22": 2.46, "Sc1–C24": 2.45, "C22–C24": 1.42, "Sc1–C26": 2.46, "C24–C26": 1.42, "Sc1–C28": 2.46, "C26–C28": 1.42, "Sc1–C30": 2.46, "C22–C30": 1.42, "C28–C30": 1.42}, "bader_charge_e": -0.46, "bader_charges_e": {"Sc1": 1.63, "C2": -0.15, "C4": -0.15, "C6": -0.17, "C8": -0.16, "C10": -0.15, "C12": -0.34, "C14": -0.06, "C16": -0.2, "C18": -0.44, "C20": -0.05, "C22": -0.14, "C24": -0.15, "C26": -0.15, "C28": -0.17, "C30": -0.17}, "work_function_eV": {"the_layer_alone": 4.22, "with_it": 3.42}, "wavenumbers_cm-1": "25 28 43 52 60 67 75 80 92 106 128 160 174 205 239 244 260 298 305 334 403 563 582 596 598 603 605 716 752 766 769 771 775 778 780 795 801 815 830 831 832 834 846 868 874 875 883 916 958 1001 1004 1008 1012 1027 1039 1044 1046 1052 1056 1060 1087 1121 1124 1214 1246 1250 1307 1347 1352 1358 1359 1363 1380 1419 1422 1424 1429 1429 2725 3061 3079 3091 3093 3104 3105 3123 3127 3130 3133 3140 3143 3150 3154"}}, "notes": ["On the clean face's lowest proposed path DFT found no saddle, as it only falls towards the products, so there is no top to compare.", "ScCp3* is taken as it lands from the gas, with no full bond from its Sc to the slab. A form with one may be much lower, and may be the one in which it lands on another face."], "doubts": ["Some of these results are doubtful; see the notes after them."], "notes_on_the_results": {"doubts": ["ScCp3* moves distant atoms of the slab or the layer by up to 1.33 Å, so its energy may include a change of the face itself.", "The top moves distant atoms of the slab or the layer by up to 0.79 Å, so its energy may include a change of the face itself."]}, "run_times": ["a search for a fragment's layers with the learned potential PET-MAD (147 atoms): 6,110 s on 16 vCPUs (AMD EPYC).", "anneals by molecular dynamics, and relaxations with a learned potential, and not DFT, 2 runs (143 to 144 atoms): 109 to 143 s each on one shared H100.", "relaxations with a learned potential, and not DFT, 2 runs (143 to 144 atoms): 2 s each on one shared H100.", "rev-vdW-DF2 relaxation of a slab in our DFT code, 8 runs (143 to 144 atoms): 79 to 552 s each on 16 vCPUs (AMD EPYC, Intel Xeon).", "rev-vdW-DF2 single point on a slab in our DFT code, with a search for lower electronic states, 4 runs (143 to 174 atoms): 164 to 376 s each on 16 vCPUs (AMD EPYC, Intel Xeon).", "a search for a fragment's poses with the learned potential PET-MAD (174 atoms): 1,888 s on 16 vCPUs (AMD EPYC).", "a search for a step's saddles with the learned potential PET-MAD (174 atoms): 3,813 s on 16 vCPUs (AMD EPYC).", "rev-vdW-DF2 search for a saddle and its ends in our DFT code, with the learned potential PET-MAD choosing the steps, 2 runs (174 atoms): 2,747 to 23,738 s each on 16 vCPUs (AMD EPYC, Intel Xeon).", "r²SCAN+rVV10 single point on a slab in our DFT code, with a search for lower electronic states, 2 runs (143 to 174 atoms): 168 to 171 s each on 16 vCPUs (AMD EPYC).", "optB88-vdW single point on a slab in our DFT code, with a search for lower electronic states, 2 runs (143 to 174 atoms): 134 to 150 s each on 16 vCPUs (Intel Xeon).", "RPBE single point on a slab in our DFT code, with a search for lower electronic states, 2 runs (143 to 174 atoms): 57 to 101 s each on 16 vCPUs (AMD EPYC, Intel Xeon).", "rev-vdW-DF2 relaxation of a held top in our DFT code, with the learned potential PET-MAD choosing the steps, 2 runs (174 atoms): 158 to 1,029 s each on 16 vCPUs (AMD EPYC, Intel Xeon).", "rev-vdW-DF2 force constants of an adsorbate by finite differences in our DFT code, 6 runs (174 atoms): 988 to 2,726 s each on 16 vCPUs (AMD EPYC, Intel Xeon)."]}